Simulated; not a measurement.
{"formula": "Nb2VGe2", "space_group": "P4/mbm", "property": "magnetic ground state among collinear orders", "method": {"name": "r²SCAN", "program": "dft", "known_error": "On metals of V to Ni other than oxides and halides in our tests, it told rightly whether a magnet has a net moment or is an antiferromagnet in 82 of 96, made strong magnets' net moments 14% too large on average, and gave moments to 13 of 22 that have no magnetic order. Its competing phases and elements may have used any of our builds. Put on one zero, their energies agreed within 0.13 meV per atom in nine of ten, but about one magnetic run in fifty ended in another state."}, "notes": ["The moments are spins alone, and a site's is that within a sphere whose radius is about 0.4 of its atom's shortest bond.", "The polarisation is averaged over about 0.1 eV.", "Moments that are too large can reverse the polarisation's sign, as they do in iron.", "In our tests r²SCAN made most magnetic metals' net moments too large, a few by over half. A weak moment can be several times too large, and even a large one may not be real."], "caution": "Some of these results are doubtful; see the notes after them.", "values": {"magnetic_order": "ferromagnetic", "kind_of_order_is_decided_in_this_method": true, "net_moment_μB_per_formula_unit": 0.89, "magnetisation_T": 0.13, "site_moments_μB": {"Nb": -0.16, "V": 1.19}, "spin_polarisation_at_fermi_level_percent": 36, "list_of_orders": [{"order": "parallel spins", "energy_meV_per_magnetic_atom": 0}, {"order": "spins opposed in none of the V–V pairs at 3.61 Å, half at 4.71 Å and all at 6.66 Å (0.8 μB on V)", "energy_meV_per_magnetic_atom": 44}, {"order": "spins opposed in none of the V–V pairs at 3.61 Å, half at 4.71 Å and half at 6.66 Å (0.8 μB on V)", "energy_meV_per_magnetic_atom": 45}, {"order": "spins opposed in half of the V–V pairs at 3.61 Å, none at 4.71 Å and none at 6.66 Å (0.7 μB on V)", "energy_meV_per_magnetic_atom": 55}, {"order": "spins opposed in all of the V–V pairs at 3.61 Å, half at 4.71 Å and all at 6.66 Å (0.3 μB on V)", "energy_meV_per_magnetic_atom": 55}]}, "structure": {"cell": {"a": 6.656, "c": 3.609}, "sites": [["Nb", "4g", 0.1686, 0.6686, 0], ["V", "2b", 0, 0, 0.5], ["Ge", "4h", 0.3649, 0.8649, 0.5]], "relaxed_in": "r²SCAN", "starting_structure": "a calculated one from the Alexandria database"}, "ground_state": {"method": "r²SCAN", "program": "dft", "energy_above_hull_meV_per_atom": 77}, "notes_on_the_results": {"notes": ["By their coarse meshes of k-points, the list's energies can be several meV off.", "This is the lowest state found from ten collinear starts. The list's distances and energies, per V, are from rougher runs with fewer k-points, on the structure relaxed from parallel spins. With the two compared states relaxed and with the full k-points, the best other state lies 43 meV per V higher. The list leaves out further states, from +55 up."]}}